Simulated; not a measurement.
{"formula": "TlOsHCl6", "space_group": "Cm", "property": "Mössbauer parameters", "of": {"nucleus": "189Os"}, "method": {"name": "r²SCAN+rVV10", "program": "dft", "known_error": "These runs use the DFT code's usual PAW data, as the ground state did."}, "notes": ["The parameters are for atoms at rest. Velocities are for the γ ray of 36.2 keV. The coupling is eQVzz, for the ground level's tabulated quadrupole moment Q of +860 mb (Stone, IAEA, INDC(NDS)-0833, 2021).", "The hyperfine field rests on the calculated magnetic order, leaves out its orbital and dipolar parts, which can be as large, and isn't given as a value. It has hardly been tested at this nucleus, and may be several times off.", "The isomer shift is against a source of ¹⁸⁹Ir, from the density at the nucleus by a straight line that is fitted to the measured shifts of 5 sites. So few sites, none of them in an alloy, make the known error itself unsure, and three of them are complex ions, which we calculated in salts of our own choice. We haven't compared this nucleus's calculated couplings with measured ones.", "Spin–orbit coupling is left out, which can move the gradients at and beside Tl and Os. In our tests it moved some heavy elements' by next to nothing, and Bi's in Bi₂Se₃ by over half.", "The gradients are those of the magnetic state, whose order, uneven filling of the orbitals or slight distortion can give a site a gradient or an asymmetry that the structure's symmetry forbids.", "The gradient at Os depends on how its open d shell is filled, which spin–orbit coupling, left out here, can change. In our tests on four salts of Fe with nearly degenerate d orbitals, the splittings were mostly 1.6 to 3 times too large.", "The remaining notes are on the crystal's structure and ground state.", "Without a U, the gap in r²SCAN+rVV10 of a compound with moments on an open d shell can be several times too narrow.", "The magnetic orders were compared without spin–orbit coupling, which is strong on Os, and can change which is lowest.", "r²SCAN+rVV10 can choose the wrong magnetic order, or give one to a crystal that really has none."], "structure": {"cell": {"a": 11.276, "b": 6.862, "c": 5.982, "beta": 98.6}, "sites": [["Tl", "2a", 0, 0, 0], ["Os", "2a", 0.3855, 0, 0.2731], ["H", "2a", 0.3751, 0, 0.7601], ["Cl", "2a", 0.2751, 0, 0.5789], ["Cl", "2a", 0.4948, 0, 0.9687], ["Cl", "4b", 0.0102, 0.2581, 0.4486], ["Cl", "4b", 0.2603, 0.2401, 0.0938]], "relaxed_in": "r²SCAN+rVV10", "starting_structure": "a calculated one from the Alexandria database"}, "values": {"sites": {"Os": {"isomer_shift_mm_per_s": 0.95, "quadrupole_coupling_mm_per_s": 20.62, "Vzz_1e21_V_per_m2": 29.0, "asymmetry": 0.75, "Vzz_axis": "along b", "contact_hyperfine_field_T": null}}}, "ground_state": {"method": "r²SCAN+rVV10", "program": "dft", "energy_above_hull_meV_per_atom": 55, "magnetic_order": "antiferromagnetic"}, "notes_on_the_results": {"notes": ["At Os the calculation gives a contact hyperfine field of size 52.2 T.", "By Löwdin's projections in the DFT code, Os's d orbitals hold 6.39 electrons, and dxy + dx²−y² − (dxz + dyz)/2 − dz² is +0.57, with z along the axis of Vzz. These counts move charge from anions to cations, so they compare only between sites with like neighbours, and to about 0.03 electron. A positive imbalance makes Vzz more positive, but uneven p orbitals, which aren't counted, often outweigh it.", "The remaining notes are on the crystal's structure and ground state.", "The crystal's relaxation began in space group P1 with 9 atoms in the primitive cell, and ended within 0.03 Å of the higher symmetry of space group Cm."]}, "run_times": {"this_property": ["r²SCAN+rVV10 single point with electric field gradients (18 atoms, 90 k-points, spin-polarised): 3.9 min on 4 vCPUs (Intel Xeon).", "r²SCAN+rVV10 single point (18 atoms, 90 k-points, spin-polarised): 2.0 min on 16 vCPUs (Intel Xeon).", "Together these used 48 vCPU-minutes."]}}